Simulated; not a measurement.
{"formula": "MnRhIrO6", "space_group": "P-31c", "property": "magnetic ground state among collinear orders", "method": {"name": "r²SCAN+U (U = 1.7 eV on Mn)", "program": "dft", "known_error": "On oxides and halides with a U in our tests, it told rightly whether a magnet has a net moment or is an antiferromagnet in 158 of 184, missed measured ordered moments by 0.3 μB on average, and gave an order to 10 of 11 that really have none. Its competing phases and elements may have used any of our builds. Put on one zero, their energies agreed within 0.13 meV per atom in nine of ten, but about one magnetic run in fifty ended in another state."}, "notes": ["The moments are spins alone, and a site's is that within a sphere whose radius is about 0.4 of its atom's shortest bond. That holds only a third to three quarters of a 4d or 5d ion's spin.", "The values with spin–orbit coupling rest on a further run, with no atom moved and the spins started along c. All the others leave it out.", "The polarisation is averaged over about 0.1 eV.", "The magnetic orders were compared without spin–orbit coupling, which is strong on Rh and Ir, and can change which is lowest."], "caution": "Some of these results are doubtful; see the notes after them.", "structure": {"cell": {"a": 5.034, "c": 8.692}, "sites": [["Mn", "2b", 0, 0, 0], ["Rh", "2c", "1/3", "2/3", 0.25], ["Ir", "2d", "2/3", "1/3", 0.25], ["O", "12i", 0.0043, 0.3487, 0.6265]], "relaxed_in": "r²SCAN+U (U = 1.7 eV on Mn)", "starting_structure": "a calculated one from the Alexandria database"}, "values": {"magnetic_order": "ferrimagnetic", "kind_of_order_is_decided_in_this_method": false, "net_moment_μB_per_formula_unit": 1.0, "magnetisation_T": 0.12, "site_moments_μB": {"Mn": 3.69, "Rh": -0.47, "Ir": -0.81, "O": -0.23}, "spin_polarisation_at_fermi_level_percent": 100, "whole_band_gap_of_the_insulating_spin_eV": 2.37, "with_spin_orbit": {"sizes_of_spin_moments_μB": {"Mn": 3.69, "Rh": 0.45, "Ir": 0.75, "O": 0.22}, "net_spin_moment_μB_per_formula_unit": 1.17}, "without_it_on_the_same_k_points": {"sizes_of_spin_moments_μB": {"Mn": 3.69, "Rh": 0.46, "Ir": 0.81, "O": 0.23}, "net_spin_moment_μB_per_formula_unit": 1.0}, "list_of_orders": [{"order": "parallel spins on Mn with Rh and Ir opposed", "energy_meV_per_magnetic_atom": 0}, {"order": "spins opposed in none of the Mn–Mn pairs at 4.35 Å and 1/3 at 5.03 Å", "energy_meV_per_magnetic_atom": 81}, {"order": "spins opposed in all of the Mn–Mn pairs at 4.35 Å and 2/3 at 5.03 Å (0.3 μB on Rh)", "energy_meV_per_magnetic_atom": 113}, {"order": "spins opposed in none of the Mn–Mn pairs at 4.35 Å and 2/3 at 5.03 Å (0.1 μB on Rh)", "energy_meV_per_magnetic_atom": 121}]}, "ground_state": {"method": "r²SCAN+U", "program": "dft", "energy_above_hull_meV_per_atom": 153}, "notes_on_the_results": {"notes": ["By their coarse meshes of k-points, the list's energies can be several meV off.", "Spins are opposed in all of the Ir–Mn pairs at 3.63 Å and in none of the Mn–Mn pairs at 4.35 Å.", "This is the lowest state found from 16 collinear starts. The list's distances and energies, per Mn or Ir atom, are from rougher runs with fewer k-points, on the structure relaxed from parallel spins. With the two compared states relaxed and with the full k-points, the best other state of short period whose large spins aren't parallel (spins opposed in all of the pairs at 4.35 Å and 2/3 at 5.03 Å) lies 85 meV per Mn or Ir atom higher. An order that turns over less often, as with two layers up and two down, or unevenly, as with one spin in four, lies closer to parallel spins, at +63 meV per Mn or Ir atom with the full k-points, but isn't counted as the best other state. The list leaves out further states, from +156 up.", "The electrons with a U may settle in several states, and this is the lowest that a search found in this cell.", "It is a half-metal, with its gap in the minority spin.", "The crystal comes out as a metal with its U, which suits insulators: a U favours moments, and an order of charges or orbitals that would open a gap can be missed."]}}